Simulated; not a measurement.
{"formula": "Hf2TiNi2Rh2As4", "space_group": "Pm", "property": "Bader charges", "method": {"name": "r²SCAN, with Bader's analysis of the density", "program": "our DFT code", "known_error": "In our tests on over 100 crystals, our DFT code's and VASP's mean charges of an element differed by 0.01 e in the median, and by about 0.3 e at most, in perchlorates, where our DFT code's match a calculation with all the electrons."}, "notes": ["Sites are numbered by element in the order of the structure's list, and are given only where an element's atoms differ by 0.05 e or more.", "A Bader charge is not an oxidation state: in a salt it's usually smaller, and in an alloy it also counts how the atoms share the space.", "Our own script averages the atoms' charges, and gives any maximum of the density on a bond between two like atoms of a non-metal or metalloid to those atoms.", "Electrons between the atoms, as in an electride, count as an atom's unless the density has a maximum there.", "The values leave out spin–orbit coupling."], "values": {"mean_charges_e": {"Hf": 1.73, "Ti": 1.43, "Ni": -0.22, "Rh": -0.69, "As": -0.77}, "charges_of_unlike_sites_e": {"Hf1": 1.7, "Hf2": 1.76, "Rh1": -0.61, "Rh2": -0.77, "As1": -0.67, "As2": -0.66, "As3": -0.97, "As4": -0.78}, "mean_basin_volumes_Å3": {"Hf": 13.1, "Ti": 10.4, "Ni": 12.6, "Rh": 18.2, "As": 19.7}}, "structure": {"cell": {"a": 6.339, "b": 3.802, "c": 7.333, "beta": 89.87}, "sites": [["Hf", "1a", 0, 0, 0], ["Hf", "1b", 0.074, 0.5, 0.6284], ["Ti", "1a", 0.5188, 0, 0.1371], ["Ni", "1a", 0.916, 0, 0.3691], ["Ni", "1b", 0.1727, 0.5, 0.2585], ["Rh", "1a", 0.3758, 0, 0.7476], ["Rh", "1b", 0.7077, 0.5, 0.8884], ["As", "1a", 0.2982, 0, 0.4213], ["As", "1a", 0.7598, 0, 0.6678], ["As", "1b", 0.3091, 0.5, 0.9569], ["As", "1b", 0.7829, 0.5, 0.2264]], "relaxed_in": "r²SCAN", "starting_structure": "a calculated one from the Open Quantum Materials Database"}, "ground_state": {"method": "r²SCAN", "program": "our DFT code", "energy_above_hull_meV_per_atom": 48, "magnetic_order": "none"}, "run_times": {"this_property": ["Our DFT code, r²SCAN single point with Bader charges (11 atoms, 480 k-points): 39 s on 16 vCPUs (AMD EPYC)."]}}